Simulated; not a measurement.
{"formula": "YCuP2", "space_group": "P4/nmm", "property": "Seebeck coefficient against doping and temperature", "of": {"carriers": "electrons"}, "method": {"name": "Boltzmann equation at a constant relaxation time, on HSE06's bands with spin–orbit coupling, as our own script fitted them to its levels and r²SCAN's", "program": "The DFT code and BoltzTraP2 26.3.1", "known_error": "In our tests on five undoped semimetals at 300 K, it had the wrong sign in two, and missed the measured coefficients by 8 to 79 μV/K, while it gave another, Fe₂VAl, a false gap of about 1 eV. In later tests with the DFT code on ScAs and WSi₂, whose bands overlap by over 1 eV, it had the right signs, and missed their small coefficients by up to 7 μV/K. Our only test on a doped crystal whose bands overlap by over 0.1 eV in r²SCAN was Cu₃SbSe₄, which is really a semiconductor, and there it missed measured coefficients by up to 370 μV/K."}, "notes": ["Each mass is that of one parabolic band with as many electrons and the same conductivity or Seebeck coefficient. Those are of the electrons alone, and count the undoped crystal's own among them. The Seebeck mass is null where no such band was found.", "While one sign of carrier conducts, the coefficient depends on how the relaxation time changes with energy, and not on its length. The second set of values has scattering in proportion to the density of states, which in doped crystals missed measurements by more, nearly always falling short, and sometimes had the wrong sign. Among undoped semimetals it had the measured sign in CoSi, NbP, NbAs, TaAs and ScAs, but on r²SCAN's bands not in Fe₂VAl.", "Doping only moves the Fermi level in the static crystal's bands, which is crude at 10²¹ per cm³. Phonon drag and polarons are left out, and whether the crystal can be so doped or so heated isn't calculated.", "The remaining notes are on the crystal's structure and ground state.", "A real form can lie above another if it is made at high pressure or temperature. DFT can also misrank two forms, as r²SCAN puts rutile above anatase, and hcp Co above bcc."], "caution": "Some of these results are doubtful; see the notes after them.", "structure": {"origin_choice": 2, "cell": {"a": 3.716, "c": 9.772}, "sites": [["Y", "2c", 0.25, 0.25, 0.2688], ["Cu", "2a", 0.75, 0.25, 0], ["P", "2b", 0.75, 0.25, 0.5], ["P", "2c", 0.25, 0.25, 0.8478]], "relaxed_in": "r²SCAN", "starting_structure": "a measured one from the Crystallography Open Database"}, "values": {"seebeck_coefficient_microvolt_per_K": null}, "ground_state": {"method": "r²SCAN", "program": "dft", "energy_above_hull_meV_per_atom": 29, "magnetic_order": "none"}, "notes_on_the_results": {"notes": ["The interpolation misses further points by about 18 meV, which is more than our check allows. So the figures are only a guide, and aren't counted as this crystal's values.", "The bands are r²SCAN's, corrected by a fit to HSE06's own levels at 90 k-points. Near the edges the fit misses a point that is left out of it by about 22 meV, on average.", "The bands have an overlap of 1.27 eV, against an overlap of 1.11 eV in r²SCAN with spin–orbit coupling. A narrow gap or an overlap can change much with the method, and these results with it.", "Within 0.3 eV of their bottom, the conduction bands have minima at a point near k = (0.46, 0, 0) (4 valleys), at a point near k = (0.27, 0.12, 0.5) (8 valleys, 0.23 eV higher), at a point near k = (0.43, 0, 0.5) (4 valleys, 0.23 eV higher), at a point near k = (0.4, 0.04, 0.5) (8 valleys, 0.23 eV higher) and further off at other points. Here k is in the reciprocal axes of the conventional cell. Valleys with a barrier of under 15 meV between them count as one.", "BoltzTraP2 interpolated the bands from 701 k-points that symmetry leaves distinct, and misses further points in and around the overlap by about 18 meV.", "If the real crystal has a gap, even HSE06 may leave it too narrow or closed, since the structure was relaxed without one, which can move the bonds that set it.", "The undoped crystal's own electrons and holes change the coefficient by 10 μV/K or more up to 10²¹ per cm³ at 300 K, up to 10²¹ at 600 K and up to 10²¹ at 900 K, and the second set's often at heavier doping and lower temperature too. Those values, of which some even have their sign reversed, hang on the overlap, and on giving electrons and holes the same relaxation time.", "The undoped values hang on the overlap, and the coefficient above all on the assumption that electrons and holes have the same relaxation time.", "The values without an axis are for grains of all orientations side by side. It can conduct under 5% as well along c as it does at best, so the coefficient there is of little use, and a few carriers of the other sign can set it.", "The highest power factor is sought among the dopings of 10¹⁷ to 10²¹ per cm³ that give the coefficient the carriers' own sign, and leave the Fermi level within 0.5 eV of the overlap. At 300, 600 and 900 K it is still rising at one of those limits. At 300, 600 and 900 K its coefficient is under 100 μV/K in size, so the carriers' own conduction of heat would leave a poor thermoelectric.", "The remaining notes are on the crystal's structure and ground state.", "The crystal's relaxation began in space group Cmme with 8 atoms in the primitive cell, and ended within 0.03 Å of the higher symmetry of space group P4/nmm.", "Another structure of this formula, one built by analogy in space group Pnma, lies 18 meV per atom below the crystal."]}, "run_times": {"this_property": ["r²SCAN+SOC single point with band energies, 9 runs (8 atoms, 384 k-points): from 11 s (bands at 6 k-points) to 35 s (bands at 129 k-points) on 16 vCPUs (AMD EPYC), summing to 3.2 min.", "Gaussian-process model of a hybrid's correction to the bands, 5 runs: 1 to 2 s each on 4 vCPUs (Intel Xeon), summing to 6 s.", "HSE06+SOC single point with band energies, 4 runs (8 atoms, 36 k-points, light settings): from 5.5 min to 7.0 min (both of those: bands at 19 k-points) on 16 vCPUs (AMD EPYC), summing to 26 min.", "BoltzTraP2, band interpolation and Boltzmann transport (8 atoms, 10 bands, 701 irreducible k-points): 19 s on 4 vCPUs (Intel Xeon).", "BoltzTraP2, band interpolation and search for valleys (8 atoms, 10 bands, 701 irreducible k-points): 17 s on 4 vCPUs (Intel Xeon).", "Together these used 7.7 vCPU-hours."]}}